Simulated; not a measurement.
{"formula": "TlPO3", "space_group": "P2_1/c", "property": "lattice thermal conductivity", "of": {"temperature_K": 600}, "method": {"name": "the phonons' Boltzmann equation by relaxation times, with three-phonon and isotope scattering, and wave-like tunnelling between branches, on forces from r²SCAN", "program": "The DFT code and phono3py 4.13, with our own scripts for the force constants", "known_error": "In our tests near 300 K, some in PBEsol, crystals that were too anharmonic for this method or had imaginary modes came out at 0.3 to 4 times the measured value."}, "notes": ["The crystal is taken as perfectly ordered, and any mixing of its elements on one kind of site, as in a solid solution, would usually lower the conductivity, and greatly if their masses differ widely.", "The vibrations are calculated without spin–orbit coupling, which can shift them with such heavy atoms.", "The remaining notes are on the crystal's structure and ground state.", "The gap in r²SCAN is typically 20 to 30% too narrow, by our tests.", "With spin–orbit coupling a gap in r²SCAN is usually too narrow, so it needn't be nearer the real one than the gap without."], "caution": "Some of these results are doubtful; see the notes after them.", "values": {"conductivity_W_per_m_K": null}, "structure": {"cell": {"a": 6.299, "b": 4.273, "c": 13.092, "beta": 111.49}, "sites": [["Tl", "4e", 0.1861, 0.1615, 0.4103], ["P", "4e", 0.3585, 0.5068, 0.6819], ["O", "4e", 0.1457, 0.139, 0.1852], ["O", "4e", 0.3612, 0.6555, 0.5796], ["O", "4e", 0.4362, 0.7446, 0.282]], "relaxed_in": "r²SCAN", "starting_structure": "a calculated one from the Open Quantum Materials Database"}, "ground_state": {"method": "r²SCAN", "program": "dft", "energy_above_hull_meV_per_atom": 0, "magnetic_order": "none"}, "notes_on_the_results": {"notes": ["The conductivity isn't settled, since the fitted force constants give an imaginary phonon, of 2i cm⁻¹, which may be the fit's error or a real instability.", "With the imaginary modes simply left out, phono3py gives 1.1 W/(m K) at 600 K, as a mean over directions, with principal values from 0.48 to 2.4. That is by relaxation times and tunnelling, and without four-phonon scattering. It may be far off, and counts as no value. In our test in DFT, five real crystals with modes of up to 110i cm⁻¹ came out at 0.3 to 1.9 times their measured conductivities.", "In its harmonic spectrum, by frozen waves, a mode at Γ or on the zone's boundary is too soft, beside the calculation's noise, to be sure of its frequency or that it's real."]}, "run_times": {"this_property": ["Drawing of randomly displaced supercells: 2 s on 4 vCPUs (AMD EPYC).", "r²SCAN single point, 50 runs: from 6 s (80 atoms, 3 k-points) to 36 s (60 atoms, 12 k-points) on 16 vCPUs (AMD EPYC), summing to 9.4 min.", "r²SCAN single point, 24 runs: from 14 s (60 atoms, 3 k-points) to 23 s (80 atoms, 2 k-points) on 4 vCPUs (AMD EPYC), summing to 8.0 min.", "r²SCAN DFPT permittivity and Born charges with their ground state (20 atoms, 36 k-points, further k-points of its own for the field's response): 19 s on 16 vCPUs (AMD EPYC).", "phono3py and FourPhonon, phonon Boltzmann transport with three-phonon scattering and randomly sampled four-phonon processes, after a fit of force constants to given forces, unfinished (20 atoms, 351 three-phonon q-points): 2.6 min on 16 vCPUs (AMD EPYC).", "phono3py, phonon Boltzmann transport by relaxation times with three-phonon scattering, after a fit of force constants to given forces (20 atoms, 351 q-points): 6.1 min on 16 vCPUs (AMD EPYC).", "Together these used 5.5 vCPU-hours."]}}